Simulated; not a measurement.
{"formula": "Ni2ZnGa2", "space_group": "P-3m1", "property": "relaxed structure and formation energy", "method": {"name": "r²SCAN", "program": "dft", "known_error": "On alloys and other crystals with few anions or none in our tests, it missed measured formation enthalpies by 0.05 eV per atom and volumes by 1.5% on average. Its competing phases and elements may have used any of our builds. Put on one zero, their energies agreed within 0.13 meV per atom in nine of ten, but about one magnetic run in fifty ended in another state."}, "notes": ["A learned potential took the relaxation's first steps, and DFT finished it. No distortion of lower symmetry was looked for, except any that an order of spins or orbitals brings, so the crystal may be unstable against one.", "The hull is built from a list of measured and predicted phases of these elements, in the same method. Most of those were relaxed by a learned potential and then loosely by DFT, which in a few left the potential's cell as it was.", "In our tests the cohesive energies of 22 transition metals missed by 0.4 eV per atom on average, and a compound carries its elements' errors in proportion.", "The states at the Fermi level are averaged over about 0.1 eV.", "The formation energy is relative to ferromagnetic fcc Ni, hcp Zn and α-Ga.", "Our list of phases has no other structure of this formula, so none was compared."], "structure": {"cell": {"a": 4.014, "c": 4.836}, "sites": [["Ni", "2d", "1/3", "2/3", 0.1472], ["Zn", "1a", 0, 0, 0], ["Ga", "2d", "1/3", "2/3", 0.6464]], "relaxed_in": "r²SCAN", "before_relaxation": {"source": "a calculated one from the Alexandria database", "space_group": "P-3m1", "cell": {"a": 4.08, "c": 4.886}, "sites": [["Ni", "2d", "1/3", "2/3", 0.1468], ["Zn", "1a", 0, 0, 0], ["Ga", "2d", "1/3", "2/3", 0.6466]]}}, "values": {"formation_energy_eV_per_atom": -0.345, "energy_above_hull_meV_per_atom": 29, "cohesive_energy_eV_per_atom": 3.64, "band_gap_eV": 0.0, "states_at_fermi_level_per_eV_per_atom": 0.36, "unenhanced_sommerfeld_coefficient_mJ_per_K2_per_mol_of_atoms": 0.86, "density_g_per_cm3": 7.93, "volume_Å3_per_atom": 13.5, "magnetic_order": "none", "dimensions_of_bonding": 3, "is_polar": false, "nearest_neighbours_Å": {"Ni–Ga": 2.41, "Ni–Zn": 2.42}, "neighbours": {"Ni": "5 Ga (1 at 2.41, 1 at 2.42 and 3 at 2.52 Å), 3 Zn at 2.42 Å and 3 Ni at 2.72 Å", "Zn": "6 Ni at 2.42 Å and 6 Ga at 2.88 Å", "Ga": "5 Ni (1 at 2.41, 1 at 2.42 and 3 at 2.52 Å), 3 Ga at 2.72 Å and 3 Zn at 2.88 Å"}, "lowest_mixture_of_other_formulas": [{"formula": "Ni3ZnGa3", "space_group": "Ia-3d", "share_of_atoms": 0.732, "formation_energy_eV_per_atom": -0.393, "structure_is_from": "the Materials Project"}, {"formula": "Ni2Ga3", "space_group": "P-3m1", "share_of_atoms": 0.144, "formation_energy_eV_per_atom": -0.426, "structure_is_from": "the Materials Project"}, {"formula": "Ni16Zn53", "space_group": "Cmce", "share_of_atoms": 0.124, "formation_energy_eV_per_atom": -0.201, "structure_is_from": "the Materials Project"}], "energy_above_that_mixture_meV_per_atom": 29}, "notes_on_the_results": {"notes": ["The relaxed crystal is itself among the listed phases, one from Alexandria.", "No lower state came from starting with parallel spins."]}, "run_times": {"relaxation_and_ground_state": ["The learned potential PET-OMat, first guess at the structure, which DFT may not use (5 atoms): 11 s on 4 vCPUs (Intel Xeon).", "r²SCAN single point, 5 runs (5 atoms): from 6 s (486 k-points, light settings) to 12 s (1,470 k-points) on 4 vCPUs (AMD EPYC), summing to 43 s.", "r²SCAN relaxation (5 atoms, 648 k-points, 5 steps): 16 s on 4 vCPUs (AMD EPYC).", "r²SCAN relaxation (5 atoms, 1,470 k-points, 5 steps): 9 s on 16 vCPUs (AMD EPYC).", "r²SCAN single point with band energies (5 atoms, 800 k-points, bands at 376 k-points): 17 s on 4 vCPUs (AMD EPYC).", "Together these used 8.2 vCPU-minutes."]}}